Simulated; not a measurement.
{"formula": "Tl2AgF8", "space_group": "C2/m", "property": "relaxed structure and formation energy", "method": {"name": "r²SCAN", "program": "our DFT code", "known_error": "On oxides and halides in our tests, it missed measured formation enthalpies by 0.07 eV per atom and volumes by 1% on average. Its competing phases and elements may have used any of our builds. Put on one zero, their energies agreed within 0.13 meV per atom in nine of ten, but about one magnetic run in fifty ended in another state."}, "notes": ["A learned potential took the relaxation's first steps, and DFT finished it. No distortion of lower symmetry was looked for, except any that an order of spins or orbitals brings, so the crystal may be unstable against one.", "The values with spin–orbit coupling rest on a further run, with no atom moved and the spins started along c. All the others leave it out. In our tests on six compounds, our DFT code and VASP differed by 0.01 eV per atom on average in the coupling's effect on the formation energy.", "The hull is built from a list of measured and predicted phases of these elements, in the same method. Most of those were relaxed by a learned potential and then loosely by DFT, which in a few left the potential's cell as it was.", "In our tests the cohesive energies of 22 transition metals missed by 0.4 eV per atom on average, and a compound carries its elements' errors in proportion.", "Without spin–orbit coupling, which lowers free atoms of Tl, Pb, Bi and Po, the cohesive energy is too high.", "A label such as F1 counts that element's sites, in the structure's order.", "The formation energy is relative to hcp Tl, fcc Ag and F₂ molecules.", "Our list of phases has no other structure of this formula, so none was compared.", "Its gap is called direct or indirect in the zone of the magnetic cell, which is twice as large as the crystal's primitive cell and folds its bands.", "r²SCAN can choose the wrong magnetic order, or give one to a crystal that really has none."], "caution": "Some of these results are doubtful; see the notes after them.", "structure": {"cell": {"a": 9.355, "b": 6.802, "c": 5.157, "beta": 102.03}, "sites": [["Tl", "4i", 0.3206, 0, 0.5636], ["Ag", "2a", 0, 0, 0], ["F", "4i", 0.124, 0, 0.7217], ["F", "4i", 0.445, 0, 0.2446], ["F", "8j", 0.1681, 0.2002, 0.2685]], "relaxed_in": "r²SCAN", "before_relaxation": {"source": "a calculated one from the Alexandria database", "space_group": "C2/m", "cell": {"a": 9.47, "b": 6.933, "c": 5.313, "beta": 101.93}, "sites": [["Tl", "4i", 0.3198, 0, 0.5605], ["Ag", "2a", 0, 0, 0], ["F", "4i", 0.1271, 0, 0.7297], ["F", "4i", 0.4458, 0, 0.2487], ["F", "8j", 0.1658, 0.1997, 0.274]]}}, "values": {"formation_energy_eV_per_atom": -1.783, "energy_above_hull_meV_per_atom": 38, "cohesive_energy_eV_per_atom": 3.06, "band_gap_eV": 0.86, "gap_is_direct": false, "least_direct_gap_eV": 1.02, "density_g_per_cm3": 6.92, "volume_Å3_per_atom": 14.59, "magnetic_order": "antiferromagnetic", "kind_of_order_is_decided_in_this_method": true, "net_moment_μB_per_formula_unit": 0.0, "formation_energy_with_spin_orbit_eV_per_atom": -1.759, "band_gap_with_spin_orbit_eV": 0.85, "dimensions_of_bonding": 3, "is_polar": false, "nearest_neighbours_Å": {"Ag–F": 2.02, "Tl–F": 2.16}, "neighbours": {"Tl": "7 F at 2.16 to 2.30 Å", "Ag": "6 F (2 at 2.02 and 4 at 2.31 Å, the nearest two 180° apart) [AgF₆ octahedron, uneven bonds, angles 72 to 108°]", "F1": "1 Ag at 2.02 Å and 1 Tl at 2.16 Å (Ag–F–Tl 158°)", "F2": "2 Tl at 2.20 and 2.21 Å (107° apart)", "F3": "2 Tl at 2.21 and 2.30 Å and 1 Ag at 2.31 Å"}, "shortest_distances_of_other_pairs_Å": {"Tl–Tl": 3.55, "Tl–Ag": 3.72}, "lowest_mixture_of_other_formulas": [{"formula": "TlF3", "space_group": "Pnma", "share_of_atoms": 0.727, "formation_energy_eV_per_atom": -2.006, "structure_is_from": "the Materials Project"}, {"formula": "AgF2", "space_group": "Pbca", "share_of_atoms": 0.273, "formation_energy_eV_per_atom": -1.328, "structure_is_from": "the Materials Project"}], "energy_above_that_mixture_meV_per_atom": 38}, "notes_on_the_results": {"notes": ["Through its 7 F, Tl shares edges with 3 Tl and 1 Ag, and corners with 3 Ag. Through its 6 F, Ag shares edges with 2 Tl, and corners with 6 Tl.", "Without a U, the gap in r²SCAN of a compound with moments on an open d shell can be several times too narrow."]}, "run_times": {"relaxation_and_ground_state": ["The learned potential PET-MAD, first guess at the structure, which DFT may not use (11 atoms): 12 s on 4 vCPUs (AMD EPYC).", "Our DFT code, r²SCAN single point, 7 runs (11 atoms): from 13 s (135 k-points, light settings) to 26 s (144 k-points, spin-polarised, light settings) on 4 vCPUs (Intel Xeon), summing to 2.4 min.", "Our DFT code, r²SCAN single point, 8 runs (spin-polarised): from 6 s (22 atoms, 60 k-points, light settings) to 60 s (11 atoms, 240 k-points) on 16 vCPUs, summing to 2.5 min.", "Our DFT code, r²SCAN relaxation (11 atoms, 135 k-points, spin-polarised, 7 steps): 17 s on 16 vCPUs (Intel Xeon).", "Our DFT code, r²SCAN single point with band energies, 3 runs (22 atoms, spin-polarised): from 16 s (45 k-points, bands at 12 k-points) to 23 s (120 k-points, bands at 24 k-points) on 16 vCPUs, summing to 57 s.", "Our DFT code, r²SCAN+SOC single point with band energies (22 atoms, 45 k-points, bands at 12 k-points): 21 s on 16 vCPUs (AMD EPYC).", "Together these used 75 vCPU-minutes."]}}